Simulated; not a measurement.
{"pair": "Fe–Sb", "atomic_numbers": [26, 51], "series": ["Short-range repulsion between Fe and another atom", "Short-range repulsion between Sb and another atom"], "about": "The energy of two neutral atoms as they're pushed together, over that of the separate atoms in the same method. It sets how an ion scatters and slows in plasma etching, sputtering and implantation. Each value is that of the lowest electronic state found with the nuclei at rest. A real collision can be too fast to stay in that state, and can eject electrons, and in a solid the neighbours change the last few eV.", "method": "All-electron calculations in PySCF, spin-unrestricted, with scalar relativity (spin-free X2C), Gaussian nuclei, density fitting and no spin–orbit coupling. The basis is Dyall's uncontracted all-electron triple-zeta one, to which we added even-tempered diffuse functions, and d and f functions in its gaps. It has no counterpoise correction. Of the functionals, r²SCAN is the main one, and only ωB97M-V has a term for dispersion.", "search": "At each distance r²SCAN searched the spins and the numbers of filled σ, π, δ and φ orbitals, in the like double-zeta basis, with real orbitals and the symmetry C2v. It moved one electron at a time, tried the neighbouring distances' configurations and orbitals, and tried opposite spins on the two atoms. The other methods ranked up to twelve of its configurations within 2 eV of its lowest, in that basis. Its own lowest few and each of theirs were then run in the triple-zeta basis, where each method gives its lowest. They all start from r²SCAN's orbitals, so they can miss a state that it puts higher or lacks, as where Hartree–Fock would part the two spins further, or slide into another of the same symmetry. No solution's stability was tested, so one may be a saddle point, and too high. For each free atom, up to eight within 2 eV were run in every method. A d-block atom was also run from every high-spin filling of its s and d orbitals, and of their hybrids. Under about 100 eV, Hartree–Fock then made a like search of its own for the pair, and gives the lower of its two results. MP2 and CCSD(T) weren't run on that search's states.", "correlated_methods": "CCSD(T) is unrestricted MP2 in the triple-zeta basis, plus the difference between CCSD(T) and MP2 in the double-zeta one, without its highest empty orbitals. For the pair it's the lowest over the configurations that are lowest in r²SCAN, ωB97M-V or MP2. A run with an amplitude over 0.6 has broken down, and isn't counted, for the pair or for an atom. CCSD(T) also needs the same Hartree–Fock determinant in both bases. So under 100 eV it isn't given where a jump in the difference between their MP2 correlation energies suggests otherwise, as at about 0.2% of points. MP2 and CCSD(T) correlate the outer 23 of the 77 electrons, and are given only at distances where a gap still lies between those and the rest. In MP2 tests of four heavy pairs that freeze shallow shells, that raised the repulsion by up to 4% at 20 to 110 eV, and by up to 16% at a few eV.", "formulas": "ZBL, Kr–C and Molière aren't calculations of this pair. They're the general screened Coulomb formulas that simulators of sputtering and implantation use, with the last two on Firsov's screening length, as in SDTrimSP's manual (Mutzke et al., report IPP 2019-02).", "numerical_checks": "A sample of 89 pairs was searched again, about twice as widely. Atoms with open d shells are the hardest to search, and there is one such atom in 39 of those pairs, and two in 14. Of the sample's 1845 distances, the second search was over 0.05 eV lower at 5 (at worst by 0.08 eV, for Mg–La at 2.2 Å, or 4% of its energy of 2.11 eV), and the first at 4 (at worst by 0.12 eV, for Br–Zr at 2 Å, or 7.1% of its energy of -1.67 eV). At 24 test geometries of 12 pairs, a much finer grid, exact integrals on the same density, and dropping fewer nearly dependent functions each moved r²SCAN's repulsion by at most 0.004 eV, and at most 0.7%.", "lab_check": "This sort of pair hasn't been checked against measurements, which we have only for pairs of noble gases. Pairs of noble gases missed our check against 26 curves of 14 pairs, which were fitted to the scattering of fast beams between 1954 and 1974, and mostly come from one review (Leonas, Sov. Phys. Usp. 15, 266 (1973)). At the middles of those curves, from 0.4 to 78 eV, r²SCAN's closest approach is off by a mean 5.4% (the mark was 5%, the signed mean is +3.7% and the worst 13%), CCSD(T)'s by 5.4% and the ZBL formula's by 9.7%. In its changes between pairs, of a mean 0.61 Å, r²SCAN is off by 21% (the mark was a third), with the right sign in 219 of the 222 over 0.1 Å.", "doubts": ["Some of these results are doubtful; see the notes after them."], "free_atoms_in_r²SCAN": {"Fe": {"spin": 4, "highest_filled_level_eV": -4.53}, "Sb": {"spin": 3, "highest_filled_level_eV": -5.83}}, "energies_eV": [{"distance_Å": 0.3, "r²SCAN": 8351.3, "LDA": 8329.2, "PBE0": 8346.7, "ωB97M-V": 8351.4, "Hartree–Fock": 8363.5, "ZBL": 8495.4, "Kr–C": 8210.8, "Molière": 8621.4}, {"distance_Å": 0.35, "r²SCAN": 5638.5, "LDA": 5619.4, "PBE0": 5634.4, "ωB97M-V": 5638.5, "Hartree–Fock": 5648.5, "ZBL": 5717.4, "Kr–C": 5531.9, "Molière": 6063.4}, {"distance_Å": 0.4, "r²SCAN": 3941.6, "LDA": 3924.4, "PBE0": 3938.4, "ωB97M-V": 3942.4, "Hartree–Fock": 3953.1, "ZBL": 3980.9, "Kr–C": 3846.4, "Molière": 4400.1}, {"distance_Å": 0.45, "r²SCAN": 2847.7, "LDA": 2833.8, "PBE0": 2845.8, "ωB97M-V": 2849.2, "Hartree–Fock": 2859.3, "ZBL": 2848.4, "Kr–C": 2743.3, "Molière": 3265.5}, {"distance_Å": 0.5, "r²SCAN": 2062.7, "LDA": 2051.1, "PBE0": 2061.1, "ωB97M-V": 2064.2, "Hartree–Fock": 2072.8, "ZBL": 2084.0, "Kr–C": 1998.2, "Molière": 2463.8}, {"distance_Å": 0.6, "r²SCAN": 1098.5, "LDA": 1089.9, "PBE0": 1097.8, "ωB97M-V": 1100.0, "Hartree–Fock": 1107.4, "ZBL": 1175.2, "Kr–C": 1115.4, "Molière": 1452.4}, {"distance_Å": 0.7, "r²SCAN": 631.8, "LDA": 625.4, "PBE0": 631.8, "ωB97M-V": 633.8, "Hartree–Fock": 641.0, "MP2": 634.7, "CCSD(T)": 635.7, "ZBL": 698.3, "Kr–C": 656.2, "Molière": 884.1}, {"distance_Å": 0.8, "r²SCAN": 389.6, "LDA": 384.1, "PBE0": 389.9, "ωB97M-V": 391.5, "Hartree–Fock": 399.3, "MP2": 392.3, "CCSD(T)": 393.5, "ZBL": 431.4, "Kr–C": 401.4, "Molière": 550.1}, {"distance_Å": 0.9, "r²SCAN": 249.5, "LDA": 244.3, "PBE0": 249.8, "ωB97M-V": 251.0, "Hartree–Fock": 259.2, "MP2": 252.1, "ZBL": 274.7, "Kr–C": 252.7, "Molière": 347.9}, {"distance_Å": 1.0, "r²SCAN": 160.9, "LDA": 156.6, "PBE0": 161.4, "ωB97M-V": 162.2, "Hartree–Fock": 170.3, "MP2": 162.1, "CCSD(T)": 163.7, "ZBL": 179.4, "Kr–C": 162.6, "Molière": 222.8}, {"distance_Å": 1.1, "r²SCAN": 102.8, "LDA": 98.87, "PBE0": 103.4, "ωB97M-V": 104.1, "Hartree–Fock": 111.7, "MP2": 103.6, "CCSD(T)": 105.0, "ZBL": 119.7, "Kr–C": 106.4, "Molière": 144.2}, {"distance_Å": 1.2, "r²SCAN": 65.94, "LDA": 61.99, "PBE0": 66.79, "ωB97M-V": 67.26, "Hartree–Fock": 73.94, "MP2": 64.03, "CCSD(T)": 67.66, "ZBL": 81.36, "Kr–C": 70.53, "Molière": 94.05}, {"distance_Å": 1.3, "r²SCAN": 42.71, "LDA": 39.1, "PBE0": 43.44, "ωB97M-V": 43.82, "Hartree–Fock": 49.07, "MP2": 39.96, "CCSD(T)": 43.89, "ZBL": 56.28, "Kr–C": 47.21, "Molière": 61.78}, {"distance_Å": 1.4, "r²SCAN": 27.3, "LDA": 24.36, "PBE0": 28.06, "ωB97M-V": 28.55, "Hartree–Fock": 33.22, "MP2": 27.25, "CCSD(T)": 28.77, "ZBL": 39.55, "Kr–C": 31.86, "Molière": 40.83}, {"distance_Å": 1.5, "r²SCAN": 17.19, "LDA": 14.35, "PBE0": 17.97, "ωB97M-V": 18.25, "Hartree–Fock": 22.81, "MP2": 17.88, "CCSD(T)": 18.36, "ZBL": 28.2, "Kr–C": 21.63, "Molière": 27.12}, {"distance_Å": 1.6, "r²SCAN": 10.29, "LDA": 7.648, "PBE0": 11.06, "ωB97M-V": 11.3, "Hartree–Fock": 15.8, "MP2": 11.89, "CCSD(T)": 11.38, "ZBL": 20.38, "Kr–C": 14.77, "Molière": 18.1}, {"distance_Å": 1.8, "r²SCAN": 2.863, "LDA": 0.622, "PBE0": 3.449, "ωB97M-V": 3.754, "Hartree–Fock": 7.316, "MP2": 3.772, "CCSD(T)": 3.872, "ZBL": 11.02, "Kr–C": 6.977, "Molière": 8.147}, {"distance_Å": 2.0, "r²SCAN": -0.448, "LDA": -2.031, "PBE0": 0.146, "ωB97M-V": 0.508, "Hartree–Fock": 3.356, "MP2": 0.492, "CCSD(T)": 0.653, "ZBL": 6.198, "Kr–C": 3.34, "Molière": 3.714}, {"distance_Å": 2.2, "r²SCAN": -1.675, "LDA": -2.907, "PBE0": -1.122, "ωB97M-V": -0.78, "Hartree–Fock": 1.545, "MP2": -0.73, "CCSD(T)": -0.662, "ZBL": 3.596, "Kr–C": 1.616, "Molière": 1.71}], "closest_approach": {"about": "The turning point of a head-on collision with that energy in the centre-of-mass frame, by interpolating each method's energies.", "values": [{"energy_eV": 1, "distance_Å": {"r²SCAN": 1.89, "LDA": 1.782, "PBE0": 1.928, "ωB97M-V": 1.955, "MP2": 1.953, "CCSD(T)": 1.968, "ZBL": 2.705, "Kr–C": 2.334, "Molière": 2.34}, "formulas'_errors_in_%_of_r²SCAN's_distance": {"ZBL": 43.2, "Kr–C": 23.5, "Molière": 23.8}, "of_the_methods_but_Hartree–Fock": {"spread_in_%_of_r²SCAN's_distance": 9.8, "against_ZBL": "all stop the atoms closer together"}}, {"energy_eV": 3, "distance_Å": {"r²SCAN": 1.794, "LDA": 1.709, "PBE0": 1.819, "ωB97M-V": 1.833, "Hartree–Fock": 2.029, "MP2": 1.833, "CCSD(T)": 1.839, "ZBL": 2.269, "Kr–C": 2.029, "Molière": 2.055}, "formulas'_errors_in_%_of_r²SCAN's_distance": {"ZBL": 26.4, "Kr–C": 13.1, "Molière": 14.5}, "of_the_methods_but_Hartree–Fock": {"spread_in_%_of_r²SCAN's_distance": 7.3, "against_ZBL": "all stop the atoms closer together"}}, {"energy_eV": 10, "distance_Å": {"r²SCAN": 1.605, "LDA": 1.56, "PBE0": 1.62, "ωB97M-V": 1.624, "Hartree–Fock": 1.719, "MP2": 1.636, "CCSD(T)": 1.626, "ZBL": 1.833, "Kr–C": 1.704, "Molière": 1.748}, "formulas'_errors_in_%_of_r²SCAN's_distance": {"ZBL": 14.2, "Kr–C": 6.1, "Molière": 8.9}, "of_the_methods_but_Hartree–Fock": {"spread_in_%_of_r²SCAN's_distance": 4.7, "against_ZBL": "all stop the atoms closer together"}}, {"energy_eV": 30, "distance_Å": {"r²SCAN": 1.379, "LDA": 1.357, "PBE0": 1.385, "ωB97M-V": 1.389, "Hartree–Fock": 1.427, "MP2": 1.375, "CCSD(T)": 1.39, "ZBL": 1.481, "Kr–C": 1.415, "Molière": 1.475}, "formulas'_errors_in_%_of_r²SCAN's_distance": {"ZBL": 7.4, "Kr–C": 2.6, "Molière": 7.0}, "of_the_methods_but_Hartree–Fock": {"spread_in_%_of_r²SCAN's_distance": 2.4, "against_ZBL": "all stop the atoms closer together"}}, {"energy_eV": 100, "distance_Å": {"r²SCAN": 1.106, "LDA": 1.098, "PBE0": 1.108, "ωB97M-V": 1.109, "Hartree–Fock": 1.127, "MP2": 1.108, "CCSD(T)": 1.111, "ZBL": 1.146, "Kr–C": 1.115, "Molière": 1.186}, "formulas'_errors_in_%_of_r²SCAN's_distance": {"ZBL": 3.6, "Kr–C": 0.8, "Molière": 7.2}, "of_the_methods_but_Hartree–Fock": {"spread_in_%_of_r²SCAN's_distance": 1.2, "against_ZBL": "all stop the atoms closer together"}}, {"energy_eV": 300, "distance_Å": {"r²SCAN": 0.858, "LDA": 0.854, "PBE0": 0.858, "ωB97M-V": 0.859, "Hartree–Fock": 0.866, "MP2": 0.86, "CCSD(T)": 0.86, "ZBL": 0.88, "Kr–C": 0.862, "Molière": 0.933}, "formulas'_errors_in_%_of_r²SCAN's_distance": {"ZBL": 2.6, "Kr–C": 0.5, "Molière": 8.7}, "of_the_methods_but_Hartree–Fock": {"spread_in_%_of_r²SCAN's_distance": 0.7, "against_ZBL": "all stop the atoms closer together"}}, {"energy_eV": 1000, "distance_Å": {"r²SCAN": 0.616, "LDA": 0.615, "PBE0": 0.616, "ωB97M-V": 0.616, "Hartree–Fock": 0.618, "ZBL": 0.63, "Kr–C": 0.62, "Molière": 0.675}, "formulas'_errors_in_%_of_r²SCAN's_distance": {"ZBL": 2.3, "Kr–C": 0.6, "Molière": 9.5}, "of_the_methods_but_Hartree–Fock": {"spread_in_%_of_r²SCAN's_distance": 0.3, "against_ZBL": "all stop the atoms closer together"}}, {"energy_eV": 3000, "distance_Å": {"r²SCAN": 0.4419, "LDA": 0.4412, "PBE0": 0.4418, "ωB97M-V": 0.442, "Hartree–Fock": 0.4425, "ZBL": 0.442, "Kr–C": 0.4364, "Molière": 0.4648}, "formulas'_errors_in_%_of_r²SCAN's_distance": {"ZBL": 0.0, "Kr–C": -1.2, "Molière": 5.2}, "of_the_methods_but_Hartree–Fock": {"spread_in_%_of_r²SCAN's_distance": 0.2, "against_ZBL": "all stop the atoms closer together"}}]}, "momentum_transfer_cross_section": {"about": "The classical scattering integral of 1 − cos θ over the impact area, at that energy in the centre-of-mass frame, by our own quadrature. A calculated curve counts only where it's positive, so the pair's attraction is left out. The nuclear stopping is the energy that the moving atom loses to one at rest, integrated over the impact area, and so is that area times half its loss in a head-on collision. It's for the elements' mean masses, and leaves out electronic stopping.", "values": [{"energy_eV": 100, "area_Å²": {"r²SCAN": 4.45, "LDA": 4.36, "PBE0": 4.47, "ωB97M-V": 4.48, "MP2": 4.39, "CCSD(T)": 4.48, "ZBL": 4.82, "Kr–C": 4.53, "Molière": 5.04}, "formulas'_errors_in_%_of_r²SCAN's_area": {"ZBL": 8.2, "Kr–C": 1.7, "Molière": 13.4}, "nuclear_stopping": {"Fe on Sb": {"energy_in_the_laboratory_eV": 146, "eV_Å²": {"r²SCAN": 280.0, "ZBL": 303.0}}, "Sb on Fe": {"energy_in_the_laboratory_eV": 318, "eV_Å²": {"r²SCAN": 610.0, "ZBL": 660.0}}}}, {"energy_eV": 300, "area_Å²": {"r²SCAN": 2.79, "LDA": 2.76, "PBE0": 2.79, "ωB97M-V": 2.8, "MP2": 2.79, "CCSD(T)": 2.8, "ZBL": 2.91, "Kr–C": 2.79, "Molière": 3.23}, "formulas'_errors_in_%_of_r²SCAN's_area": {"ZBL": 4.4, "Kr–C": 0.1, "Molière": 15.7}, "nuclear_stopping": {"Fe on Sb": {"energy_in_the_laboratory_eV": 438, "eV_Å²": {"r²SCAN": 526.0, "ZBL": 549.0}}, "Sb on Fe": {"energy_in_the_laboratory_eV": 954, "eV_Å²": {"r²SCAN": 1150.0, "ZBL": 1200.0}}}}, {"energy_eV": 1000, "area_Å²": {"r²SCAN": 1.48, "LDA": 1.47, "PBE0": 1.48, "ωB97M-V": 1.48, "ZBL": 1.55, "Kr–C": 1.5, "Molière": 1.78}, "formulas'_errors_in_%_of_r²SCAN's_area": {"ZBL": 5.0, "Kr–C": 1.5, "Molière": 20.4}, "nuclear_stopping": {"Fe on Sb": {"energy_in_the_laboratory_eV": 1459, "eV_Å²": {"r²SCAN": 930.0, "ZBL": 976.0}}, "Sb on Fe": {"energy_in_the_laboratory_eV": 3180, "eV_Å²": {"r²SCAN": 2030.0, "ZBL": 2130.0}}}}, {"energy_eV": 3000, "area_Å²": {"r²SCAN": 0.785, "LDA": 0.783, "PBE0": 0.785, "ωB97M-V": 0.786, "ZBL": 0.798, "Kr–C": 0.776, "Molière": 0.905}, "formulas'_errors_in_%_of_r²SCAN's_area": {"ZBL": 1.6, "Kr–C": -1.2, "Molière": 15.2}, "nuclear_stopping": {"Fe on Sb": {"energy_in_the_laboratory_eV": 4376, "eV_Å²": {"r²SCAN": 1480.0, "ZBL": 1500.0}}, "Sb on Fe": {"energy_in_the_laboratory_eV": 9541, "eV_Å²": {"r²SCAN": 3230.0, "ZBL": 3280.0}}}}]}, "electronic_states": {"about": "In r²SCAN. The screening is the energy as a share of the bare nuclei's repulsion. The spin is the excess of electrons with one spin over those with the other, or 2S. Where S² is well over S(S + 1), the determinant mixes several spin states, and its spin needn't be the true ground state's. Other methods' spins are given where their lowest configuration's differs. A dipole is positive if the second atom's end is. The next configuration's energy is over the lowest's, and is given only where one that was run lies within 1 eV. It has to differ in its numbers of σ, π, δ or φ electrons, or of doubly filled orbitals.", "values": [{"distance_Å": 0.3, "screening": 0.131, "electrons": "30 σ, 32 π, 12 δ, 3 φ", "spin": 1, "S²": 0.75, "highest_filled_level_eV": -5.01, "dipole_D": 1.98, "starts_tried": 17}, {"distance_Å": 0.35, "screening": 0.103, "electrons": "31 σ, 32 π, 12 δ, 2 φ", "spin": 3, "S²": 3.77, "highest_filled_level_eV": -3.74, "dipole_D": 0.78, "next_configuration_eV": 0.25, "starts_tried": 27}, {"distance_Å": 0.4, "screening": 0.0826, "electrons": "30 σ, 35 π, 12 δ", "spin": 1, "S²": 0.83, "highest_filled_level_eV": -4.79, "dipole_D": 1.58, "starts_tried": 16}, {"distance_Å": 0.45, "screening": 0.0671, "electrons": "31 σ, 34 π, 12 δ", "spin": 3, "S²": 3.76, "highest_filled_level_eV": -5.61, "dipole_D": 2.25, "next_configuration_eV": 0.54, "starts_tried": 14}, {"distance_Å": 0.5, "screening": 0.054, "electrons": "31 σ, 34 π, 12 δ", "spin": 3, "S²": 3.76, "highest_filled_level_eV": -5.35, "dipole_D": -1.27, "next_configuration_eV": 0.64, "starts_tried": 12}, {"distance_Å": 0.6, "screening": 0.0345, "electrons": "31 σ, 34 π, 12 δ", "spin": 3, "S²": 3.76, "highest_filled_level_eV": -4.57, "dipole_D": -1.85, "spin_in_other_methods": {"LDA": 1, "PBE0": 1, "ωB97M-V": 1}, "next_configuration_eV": 0.16, "starts_tried": 11}, {"distance_Å": 0.7, "screening": 0.0232, "electrons": "31 σ, 34 π, 12 δ", "spin": 3, "S²": 3.76, "highest_filled_level_eV": -5.18, "dipole_D": -1.1, "starts_tried": 11}, {"distance_Å": 0.8, "screening": 0.0163, "electrons": "31 σ, 34 π, 12 δ", "spin": 3, "S²": 3.76, "highest_filled_level_eV": -5.2, "dipole_D": 0.33, "next_configuration_eV": 0.52, "starts_tried": 13}, {"distance_Å": 0.9, "screening": 0.0118, "electrons": "30 σ, 35 π, 12 δ", "spin": 1, "S²": 0.76, "highest_filled_level_eV": -5.26, "dipole_D": -1.94, "starts_tried": 12}, {"distance_Å": 1.0, "screening": 0.00843, "electrons": "31 σ, 34 π, 12 δ", "spin": 3, "S²": 3.76, "highest_filled_level_eV": -5.18, "dipole_D": -0.36, "spin_in_other_methods": {"LDA": 1, "PBE0": 1, "ωB97M-V": 1, "Hartree–Fock": 1, "MP2": 1, "CCSD(T)": 1}, "next_configuration_eV": 0.19, "starts_tried": 17}, {"distance_Å": 1.1, "screening": 0.00592, "electrons": "31 σ, 34 π, 12 δ", "spin": 3, "S²": 3.76, "highest_filled_level_eV": -5.32, "dipole_D": -0.73, "next_configuration_eV": 0.75, "starts_tried": 18}, {"distance_Å": 1.2, "screening": 0.00414, "electrons": "32 σ, 33 π, 12 δ", "spin": 1, "S²": 0.84, "highest_filled_level_eV": -4.22, "dipole_D": -0.64, "spin_in_other_methods": {"PBE0": 3, "ωB97M-V": 3, "Hartree–Fock": 5}, "next_configuration_eV": 0.23, "starts_tried": 48}, {"distance_Å": 1.3, "screening": 0.00291, "electrons": "32 σ, 34 π, 11 δ", "spin": 3, "S²": 3.81, "highest_filled_level_eV": -4.51, "dipole_D": -0.77, "spin_in_other_methods": {"LDA": 1, "PBE0": 5, "Hartree–Fock": 5, "MP2": 1, "CCSD(T)": 1}, "next_configuration_eV": 0.03, "starts_tried": 46}, {"distance_Å": 1.4, "screening": 0.002, "electrons": "33 σ, 33 π, 11 δ", "spin": 3, "S²": 3.83, "highest_filled_level_eV": -4.45, "dipole_D": 0.08, "spin_in_other_methods": {"LDA": 1, "PBE0": 5, "Hartree–Fock": 5, "MP2": 1}, "next_configuration_eV": 0.05, "starts_tried": 57}, {"distance_Å": 1.5, "screening": 0.00135, "electrons": "34 σ, 32 π, 11 δ", "spin": 1, "S²": 0.91, "highest_filled_level_eV": -4.52, "dipole_D": -0.52, "spin_in_other_methods": {"Hartree–Fock": 5}, "next_configuration_eV": 0.22, "starts_tried": 38}, {"distance_Å": 1.6, "screening": 0.000862, "electrons": "34 σ, 32 π, 11 δ", "spin": 1, "S²": 0.99, "highest_filled_level_eV": -4.75, "dipole_D": -0.93, "spin_in_other_methods": {"Hartree–Fock": 5}, "next_configuration_eV": 0.31, "starts_tried": 37}, {"distance_Å": 1.8, "screening": 0.00027, "electrons": "34 σ, 33 π, 10 δ", "spin": 3, "S²": 4.14, "highest_filled_level_eV": -4.72, "dipole_D": -1.77, "spin_in_other_methods": {"LDA": 1, "ωB97M-V": 1, "MP2": 5, "CCSD(T)": 1}, "next_configuration_eV": 0.0, "starts_tried": 40}, {"distance_Å": 2.0, "screening": -4.69e-05, "electrons": "33 σ, 34 π, 10 δ", "spin": 5, "S²": 8.85, "highest_filled_level_eV": -4.96, "dipole_D": -2.7, "spin_in_other_methods": {"LDA": 3, "ωB97M-V": 3, "Hartree–Fock": 3}, "next_configuration_eV": 0.07, "starts_tried": 44}, {"distance_Å": 2.2, "screening": -0.000193, "electrons": "33 σ, 34 π, 10 δ", "spin": 5, "S²": 8.87, "highest_filled_level_eV": -4.89, "dipole_D": -3.03, "spin_in_other_methods": {"LDA": 3, "ωB97M-V": 1, "Hartree–Fock": 3}, "next_configuration_eV": 0.12, "starts_tried": 43}]}, "convergence_with_the_basis": [{"distance_Å": 0.45, "r²SCAN_eV": {"double_zeta": 2892.9, "triple_zeta": 2847.7, "quadruple_zeta": 2838.8}, "triple_over_quadruple_in_%": 0.3}, {"distance_Å": 0.9, "r²SCAN_eV": {"double_zeta": 254.0, "triple_zeta": 249.5, "quadruple_zeta": 248.8}, "triple_over_quadruple_in_%": 0.3}, {"distance_Å": 1.4, "r²SCAN_eV": {"double_zeta": 27.69, "triple_zeta": 27.3, "quadruple_zeta": 27.22}, "triple_over_quadruple_in_%": 0.3}, {"distance_Å": 1.8, "r²SCAN_eV": {"double_zeta": 2.955, "triple_zeta": 2.863, "quadruple_zeta": 2.844}, "triple_over_quadruple_in_%": 0.7}], "against_VASP": {"about": "How close VASP's PAW files can come. These are other runs than those above: r²SCAN without spin and with Fermi smearing of 0.3 eV, for the pair and its atoms, so that both codes treat spin and occupations alike. The values are free energies. VASP had its PBE-made files, a cubic box of 11 Å and the stated cutoff. Its error is against PySCF with all electrons, and includes those of its frozen cores, its overlapping spheres, its cutoff and its box, and that of PySCF's basis. The box's reached 3.5% in tests with Cs, at 3 eV. VASP's error is given as a percentage only where the all-electron repulsion is over 3 eV. A null is a run that didn't converge or finish, as VASP's may not where its spheres overlap far.", "values": [{"distance_Å": 1.0, "all_electrons_eV": 157.1, "VASP_eV": {"Fe and Sb at 400 eV": 16.71, "Fe_pv and Sb at 400 eV": 17.36, "Fe_sv_GW and Sb_sv_GW at 900 eV": 158.8}, "error_in_%": {"Fe and Sb at 400 eV": -89.4, "Fe_pv and Sb at 400 eV": -89.0, "Fe_sv_GW and Sb_sv_GW at 900 eV": 1.1}}, {"distance_Å": 1.1, "all_electrons_eV": 99.38, "VASP_eV": {"Fe and Sb at 400 eV": 15.97, "Fe_pv and Sb at 400 eV": 17.4, "Fe_sv_GW and Sb_sv_GW at 900 eV": 97.57}, "error_in_%": {"Fe and Sb at 400 eV": -83.9, "Fe_pv and Sb at 400 eV": -82.5, "Fe_sv_GW and Sb_sv_GW at 900 eV": -1.8}}, {"distance_Å": 1.2, "all_electrons_eV": 61.97, "VASP_eV": {"Fe and Sb at 400 eV": 15.56, "Fe_pv and Sb at 400 eV": 18.2, "Fe_sv_GW and Sb_sv_GW at 900 eV": 61.53}, "error_in_%": {"Fe and Sb at 400 eV": -74.9, "Fe_pv and Sb at 400 eV": -70.6, "Fe_sv_GW and Sb_sv_GW at 900 eV": -0.7}}, {"distance_Å": 1.3, "all_electrons_eV": 38.7, "VASP_eV": {"Fe and Sb at 400 eV": 14.18, "Fe_pv and Sb at 400 eV": 17.3, "Fe_sv_GW and Sb_sv_GW at 900 eV": 38.68}, "error_in_%": {"Fe and Sb at 400 eV": -63.3, "Fe_pv and Sb at 400 eV": -55.3, "Fe_sv_GW and Sb_sv_GW at 900 eV": 0.0}}, {"distance_Å": 1.4, "all_electrons_eV": 23.73, "VASP_eV": {"Fe and Sb at 400 eV": 11.47, "Fe_pv and Sb at 400 eV": 14.24, "Fe_sv_GW and Sb_sv_GW at 900 eV": 23.65}, "error_in_%": {"Fe and Sb at 400 eV": -51.7, "Fe_pv and Sb at 400 eV": -40.0, "Fe_sv_GW and Sb_sv_GW at 900 eV": -0.4}}, {"distance_Å": 1.5, "all_electrons_eV": 13.68, "VASP_eV": {"Fe and Sb at 400 eV": 7.956, "Fe_pv and Sb at 400 eV": 9.937, "Fe_sv_GW and Sb_sv_GW at 900 eV": 13.6}, "error_in_%": {"Fe and Sb at 400 eV": -41.8, "Fe_pv and Sb at 400 eV": -27.3, "Fe_sv_GW and Sb_sv_GW at 900 eV": -0.6}}, {"distance_Å": 1.6, "all_electrons_eV": 6.964, "VASP_eV": {"Fe and Sb at 400 eV": 4.47, "Fe_pv and Sb at 400 eV": 5.638, "Fe_sv_GW and Sb_sv_GW at 900 eV": 6.907}, "error_in_%": {"Fe and Sb at 400 eV": -35.8, "Fe_pv and Sb at 400 eV": -19.0, "Fe_sv_GW and Sb_sv_GW at 900 eV": -0.8}}, {"distance_Å": 1.8, "all_electrons_eV": -0.247, "VASP_eV": {"Fe and Sb at 400 eV": -0.691, "Fe_pv and Sb at 400 eV": -0.46, "Fe_sv_GW and Sb_sv_GW at 900 eV": -0.273}}, {"distance_Å": 2.0, "all_electrons_eV": -3.015, "VASP_eV": {"Fe and Sb at 400 eV": -3.108, "Fe_pv and Sb at 400 eV": -3.078, "Fe_sv_GW and Sb_sv_GW at 900 eV": -3.028}}, {"distance_Å": 2.2, "all_electrons_eV": -3.772, "VASP_eV": {"Fe and Sb at 400 eV": -3.786, "Fe_pv and Sb at 400 eV": -3.782, "Fe_sv_GW and Sb_sv_GW at 900 eV": -3.777}}]}, "notes_on_the_results": {"doubts": ["At 1.2, 1.4 Å a coupled-cluster amplitude is over 0.25, so one determinant describes the pair poorly, and MP2 and CCSD(T) are less sure there."]}, "run_times": ["a free atom's levels in PySCF, in r²SCAN and then Hartree–Fock, to choose its frozen core, 2 runs (1 atoms): 9 to 17 s each on 16 vCPUs (AMD EPYC).", "all-electron runs of a free atom in PySCF: a search of its configurations in r²SCAN, and then LDA, PBE0, ωB97M-V, Hartree–Fock, MP2 and CCSD(T), 2 runs (1 atoms): 88 to 137 s each on 16 vCPUs (AMD EPYC).", "all-electron runs of the pair at each distance in PySCF: a search of its configurations in r²SCAN, and then LDA, PBE0, ωB97M-V, Hartree–Fock, MP2 and CCSD(T) (2 atoms): 6,383 s on 32 vCPUs (AMD EPYC).", "a search of the pair's configurations, in all-electron Hartree–Fock in PySCF (2 atoms): 4,557 s on 16 vCPUs (AMD EPYC).", "all-electron runs of a free atom in PySCF, from each high-spin filling of its s and d orbitals: r²SCAN, LDA, PBE0, ωB97M-V, Hartree–Fock, MP2 and CCSD(T) (1 atoms): 106 s on 16 vCPUs (AMD EPYC).", "all-electron r²SCAN single points without spin in PySCF, of the pair and its atoms (2 atoms): 199 s on 16 vCPUs (AMD EPYC)."]}